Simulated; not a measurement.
{"formula": "ZnSiP2", "space_group": "I-42d", "property": "Seebeck coefficient against doping and temperature", "of": {"carriers": "electrons"}, "method": {"name": "Boltzmann equation at a constant relaxation time, on r²SCAN's bands with spin–orbit coupling", "program": "The DFT code and BoltzTraP2 26.3.1", "known_error": "In our only tests with gaps over 1 eV in r²SCAN, on three oxides and TiCoSb, whose gaps reach 2.2 eV, it fell short of all 14 measured coefficients, typically by a third."}, "notes": ["BoltzTraP2 interpolated the bands from 283 k-points that symmetry leaves distinct, and misses further points near the edges by about 1 meV.", "Each mass is that of one parabolic band with as many electrons and the same conductivity or Seebeck coefficient.", "The values without an axis are for grains of all orientations side by side.", "While one sign of carrier conducts, the coefficient depends on how the relaxation time changes with energy, and not on its length. The second set of values has scattering in proportion to the density of states, which in doped crystals missed measurements by more, nearly always falling short, and sometimes had the wrong sign.", "The highest power factor is sought among the dopings of 10¹⁷ to 10²¹ per cm³ that give the coefficient the carriers' own sign, and leave the Fermi level within 0.5 eV of the gap.", "Doping only moves the Fermi level in the static crystal's bands, which is crude at 10²¹ per cm³. Phonon drag and polarons are left out, and whether the crystal can be so doped or so heated isn't calculated.", "The remaining notes are on the crystal's structure and ground state.", "The gap in r²SCAN is typically 20 to 30% too narrow, by our tests."], "structure": {"cell": {"a": 5.377, "c": 10.466}, "sites": [["Zn", "4a", 0, 0, 0], ["Si", "4b", 0, 0, 0.5], ["P", "8d", 0.2668, 0.25, 0.125]], "relaxed_in": "r²SCAN", "starting_structure": "a calculated one from the Open Quantum Materials Database"}, "values": {"net_doping_per_cm3": [1e+18, 1e+19, 1e+20, 1e+21], "seebeck_coefficient_microvolt_per_K": {"300 K": [-449, -266, -126, -35], "600 K": [-580, -384, -203, -70], "900 K": [-645, -448, -257, -103]}, "seebeck_coefficient_with_scattering_by_density_of_states_microvolt_per_K": {"300 K": [-340, -157, -64, -15], "600 K": [-471, -278, -123, -32], "900 K": [-549, -353, -175, -52]}, "seebeck_coefficient_by_axis_microvolt_per_K": {"a": {"300 K": [-435, -251, -117, -35], "600 K": [-566, -371, -194, -71], "900 K": [-636, -439, -250, -105]}, "c": {"300 K": [-524, -334, -151, -35], "600 K": [-620, -422, -226, -68], "900 K": [-666, -468, -272, -99]}}, "conductivity_over_relaxation_time_1e18_per_ohm_m_s": {"300 K": [0.078, 0.77, 7.6, 60], "600 K": [0.074, 0.73, 7.2, 59], "900 K": [0.068, 0.68, 6.7, 57]}, "conductivity_over_relaxation_time_by_axis_1e18_per_ohm_m_s": {"a": {"300 K": [0.098, 0.95, 8.4, 58], "600 K": [0.082, 0.81, 7.6, 58], "900 K": [0.072, 0.72, 6.9, 57]}, "c": {"300 K": [0.037, 0.41, 6.1, 64], "600 K": [0.057, 0.57, 6.3, 61], "900 K": [0.061, 0.61, 6.2, 58]}}, "undoped_seebeck_coefficient_microvolt_per_K": {"900 K": -152}, "undoped_seebeck_coefficient_with_scattering_by_density_of_states_microvolt_per_K": {"900 K": -350}, "undoped_seebeck_coefficient_by_axis_microvolt_per_K": {"a": {"900 K": -194}, "c": {"900 K": -63}}, "undoped_conductivity_over_relaxation_time_1e18_per_ohm_m_s": {"900 K": 0.00061}, "undoped_conductivity_over_relaxation_time_by_axis_1e18_per_ohm_m_s": {"a": {"900 K": 0.00063}, "c": {"900 K": 0.00059}}, "undoped_carriers_of_each_sign_per_cm3": {"900 K": 5200000000000000.0}, "fermi_level_above_the_conduction_band_bottom_eV": {"300 K": [-0.06, 0.01, 0.11, 0.34], "600 K": [-0.19, -0.07, 0.07, 0.33], "900 K": [-0.35, -0.17, 0.02, 0.31]}, "conductivity_mass_in_electron_masses": {"300 K": [0.36, 0.36, 0.37, 0.47], "600 K": [0.38, 0.38, 0.39, 0.48], "900 K": [0.41, 0.41, 0.42, 0.5]}, "seebeck_mass_in_electron_masses": {"300 K": [0.71, 0.77, 1.0, 1.2], "600 K": [0.98, 0.99, 1.1, 1.2], "900 K": [1.1, 1.1, 1.1, 1.2]}, "highest_power_factor_over_relaxation_time_1e10_W_per_m_K2_s": {"300 K": 12, "600 K": 34, "900 K": 62}, "doping_at_that_power_factor_per_cm3": {"300 K": 1e+20, "600 K": 3e+20, "900 K": 6e+20}, "seebeck_coefficient_at_that_power_factor_microvolt_per_K": {"300 K": -113, "600 K": -131, "900 K": -132}, "gap_of_these_bands_eV": 1.55}, "ground_state": {"method": "r²SCAN", "program": "dft", "energy_above_hull_meV_per_atom": 0, "magnetic_order": "none"}, "notes_on_the_results": {"notes": ["The bands have a gap of 1.55 eV, against a gap of 1.55 eV without spin–orbit coupling.", "Within 0.3 eV of their bottom, the conduction bands have minima at Γ (one valley) and at a point near k = (0.15, 0, 0.99) (4 valleys, 0.07 eV higher). Here k is in the reciprocal axes of the conventional cell. Valleys with a barrier of under 15 meV between them count as one.", "The undoped values hang on the gap, and the coefficient above all on the assumption that electrons and holes have the same relaxation time. At 900 K they hold only for a perfect crystal, since a real one's defects can outnumber so few carriers. At 300 and 600 K the gap is too wide for the sums to give them."]}, "run_times": {"this_property": ["r²SCAN+SOC single point with band energies, 3 runs (8 atoms, 75 k-points): from 19 s (bands at 107 k-points) to 57 s (bands at 175 k-points) on 16 vCPUs, summing to 97 s.", "r²SCAN+SOC single point with band energies (8 atoms, 75 k-points, bands at 3 k-points): 11 s on 4 vCPUs (AMD EPYC).", "BoltzTraP2, band interpolation and Boltzmann transport (8 atoms, 16 bands, 283 irreducible k-points): 19 s on 4 vCPUs (AMD EPYC).", "BoltzTraP2, band interpolation and search for valleys (8 atoms, 16 bands, 283 irreducible k-points): 21 s on 4 vCPUs (AMD EPYC).", "Together these used 29 vCPU-minutes."]}}